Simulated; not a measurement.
{"formula": "C14H10Cl2N2O", "space_group": "P-1", "property": "Bader charges", "method": {"name": "r²SCAN+rVV10, with Bader's analysis of the density", "program": "our DFT code", "known_error": "In our tests on over 100 crystals, our DFT code's and VASP's mean charges of an element differed by 0.01 e in the median, and by about 0.3 e at most, in perchlorates, where our DFT code's match a calculation with all the electrons."}, "notes": ["Sites are numbered by element in the order of the structure's list, and are given only where an element's atoms differ by 0.05 e or more.", "A Bader charge is not an oxidation state: in a salt it's usually smaller, and in an alloy it also counts how the atoms share the space.", "Our own script averages the atoms' charges, and gives any maximum of the density on a bond between two like atoms of a non-metal or metalloid to those atoms.", "The remaining notes are on the crystal's structure and ground state.", "In a crystal of molecules, the gap in r²SCAN+rVV10 was typically 35 to 45% narrower than by G₀W₀ in our tests."], "values": {"mean_charges_e": {"C": 0.19, "H": 0.16, "O": -1.24, "N": -1.3, "Cl": -0.24}, "charges_of_unlike_sites_e": {"C1": -0.05, "C2": -0.04, "C3": -0.04, "C4": -0.04, "C5": 0.37, "C6": -0.03, "C7": 0.04, "C8": 0.78, "C9": 0.02, "C10": 0.06, "C11": 1.58, "C12": 0.02, "C13": 0.06, "C14": -0.01, "H1": 0.05, "H2": 0.07, "H3": 0.06, "H4": 0.06, "H5": 0.47, "H6": 0.08, "H7": 0.09, "H8": 0.11, "H9": 0.52, "H10": 0.09, "N1": -1.27, "N2": -1.33}, "mean_basin_volumes_Å3": {"C": 10.0, "H": 5.9, "O": 18.2, "N": 16.4, "Cl": 30.4}}, "structure": {"cell": {"a": 7.68, "b": 9.11, "c": 9.741, "alpha": 102.77, "beta": 91.03, "gamma": 102.98}, "sites": [["C", "2i", 0.0162, 0.1739, 0.1881], ["C", "2i", 0.0146, 0.6819, 0.7506], ["C", "2i", 0.0571, 0.9543, 0.759], ["C", "2i", 0.1167, 0.6659, 0.6338], ["C", "2i", 0.1605, 0.9383, 0.6423], ["C", "2i", 0.1868, 0.7925, 0.5777], ["C", "2i", 0.3289, 0.3103, 0.9165], ["C", "2i", 0.3324, 0.1879, 0.6597], ["C", "2i", 0.3926, 0.3443, 0.0565], ["C", "2i", 0.3973, 0.2143, 0.8101], ["C", "2i", 0.4043, 0.3207, 0.5907], ["C", "2i", 0.4013, 0.8196, 0.0098], ["C", "2i", 0.4657, 0.8487, 0.1496], ["C", "2i", 0.4726, 0.7224, 0.9074], ["H", "2i", 0.0428, 0.4177, 0.2075], ["H", "2i", 0.03, 0.0659, 0.8045], ["H", "2i", 0.0987, 0.1607, 0.0991], ["H", "2i", 0.141, 0.5538, 0.5852], ["H", "2i", 0.2117, 0.2299, 0.4306], ["H", "2i", 0.2643, 0.7804, 0.4857], ["H", "2i", 0.2951, 0.8707, 0.9823], ["H", "2i", 0.3408, 0.4233, 0.1359], ["H", "2i", 0.3619, 0.405, 0.4194], ["H", "2i", 0.4215, 0.6969, 0.7983], ["O", "2i", 0.4624, 0.5781, 0.3524], ["N", "2i", 0.2318, 0.0649, 0.5843], ["N", "2i", 0.318, 0.3181, 0.4705], ["Cl", "2i", 0.1539, 0.3871, 0.8716], ["Cl", "2i", 0.3713, 0.9636, 0.2789]], "relaxed_in": "r²SCAN+rVV10", "starting_structure": "a measured one from the Crystallography Open Database"}, "ground_state": {"method": "r²SCAN+rVV10", "program": "our DFT code", "energy_above_hull_meV_per_atom": 317, "magnetic_order": "none"}, "notes_on_the_results": {"notes": ["The basins leave out 4% of the cell, where the density is under 0.001 electrons per bohr³.", "The remaining notes are on the crystal's structure and ground state.", "Its volume ends 6% smaller than in the measured structure from which it began. The calculation leaves out thermal and zero-point expansion."]}, "run_times": {"this_property": ["Our DFT code, r²SCAN+rVV10 single point with Bader charges (58 atoms, 60 k-points): 29 s on 16 vCPUs (AMD EPYC)."]}}